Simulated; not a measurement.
{"formula": "Ag2ScGaSe4", "space_group": "I-4", "property": "Bader charges", "method": {"name": "r²SCAN+rVV10, with Bader's analysis of the density", "program": "our DFT code", "known_error": "In our tests on over 100 crystals, our DFT code's and VASP's mean charges of an element differed by 0.01 e in the median, and by about 0.3 e at most, in perchlorates, where our DFT code's match a calculation with all the electrons."}, "notes": ["A Bader charge is not an oxidation state: in a salt it's usually smaller, and in an alloy it also counts how the atoms share the space.", "Our own script averages the atoms' charges, and gives any maximum of the density on a bond between two like atoms of a non-metal or metalloid to those atoms.", "The remaining notes are on the crystal's structure and ground state.", "r²SCAN+rVV10 puts Cu's and Ag's filled d levels too high, so such a compound's gap is typically 0.6 to 1.1 eV too narrow, and can close."], "structure": {"cell": {"a": 5.967, "c": 11.615}, "sites": [["Ag", "2a", 0, 0, 0], ["Ag", "2c", 0, 0.5, 0.25], ["Sc", "2b", 0, 0, 0.5], ["Ga", "2d", 0, 0.5, 0.75], ["Se", "8g", 0.2278, 0.263, 0.63]], "relaxed_in": "r²SCAN+rVV10", "starting_structure": "a calculated one from the Alexandria database"}, "values": {"mean_charges_e": {"Ag": 0.34, "Sc": 1.76, "Ga": 1.11, "Se": -0.89}, "mean_basin_volumes_Å3": {"Ag": 23.5, "Sc": 12.7, "Ga": 14.4, "Se": 33.1}}, "ground_state": {"method": "r²SCAN+rVV10", "program": "our DFT code", "energy_above_hull_meV_per_atom": 101, "magnetic_order": "none"}, "run_times": {"this_property": ["Our DFT code, r²SCAN+rVV10 single point with Bader charges (8 atoms, 200 k-points): 41 s on 4 vCPUs (AMD EPYC)."]}}